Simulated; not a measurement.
{"formula": "ZrRhZn", "space_group": "Cmcm", "property": "surface energy and work function", "of": {"face": "(0 1 0)", "termination": "half a plane of Zn, with Rh at 0.91 Å beneath it as cut"}, "method": {"name": "r²SCAN on a slab", "program": "dft", "known_error": "In our r²SCAN tests, work functions were 0.2 eV too low on average and up to 0.7 (37 faces of 16 crystals), and five elements' mean surface energies within 21% of measurement; compounds' are untested."}, "notes": ["The surface stress is rough: in our test on one face of a metal, it went from 0.8 to 1.9 N/m with the mesh and the thickness.", "The cut leaves half of one plane on each side, and a face that ends in a whole plane can have very different values.", "The cut breaks 27.2 Zr–Zn (2.95 to 3.14 Å), 18.1 Rh–Zn (2.64 Å) and 9.1 Zr–Rh (2.83 Å) bonds per nm², for the two new faces together.", "The slab is bare and stoichiometric. A learned potential (PET-OMat) chose its cut and starting positions, from which r²SCAN relaxed it. A reconstruction may have been missed, and no other thickness was tried."], "structure": {"cell": {"a": 4.224, "b": 9.14, "c": 5.219}, "sites": [["Zr", "4c", 0, 0.2897, 0.25], ["Rh", "4c", 0, 0.5992, 0.25], ["Zn", "4a", 0, 0, 0]], "relaxed_in": "r²SCAN", "starting_structure": "a calculated one, made by putting other elements into a structure from the Materials Project or the Crystallography Open Database and relaxing it with the learned potential PET-OMat", "slab": {"atoms": 36, "thickness_A": 13.7, "surface_cell": {"a": 5.22, "b": 8.45, "gamma": 90.0}}}, "values": {"surface_energy_J_per_m2": 1.8, "work_function_eV": 4.26, "tensile_surface_stress_averaged_over_directions_N_per_m": 1.6, "outer_atoms_move_out_from_slab_middle_A": {"Zn": -0.03}}, "ground_state": {"method": "r²SCAN", "program": "dft", "energy_above_hull_meV_per_atom": 0, "magnetic_order": "none"}, "notes_on_the_results": {"notes": ["Another cut of this face gives 1.74 J/m², as the mean of its two sides."]}, "run_times": {"this_property": ["The learned potential PET-OMat, first guess at the structure, which DFT may not use (6 atoms): 10 s on 4 vCPUs (AMD EPYC).", "The learned potential PET-OMat, screening and relaxations of candidate slabs, 3 runs (at most 112 atoms): from 24 s (1 face) to 4.5 min (13 faces) on 16 vCPUs, summing to 5.4 min.", "r²SCAN relaxation in a fixed cell (30 atoms, 35 k-points, cell with vacuum, 5 steps): 70 s on 4 vCPUs (AMD EPYC 9R45).", "r²SCAN relaxation in a fixed cell, 4 runs (cell with vacuum): from 28 s (18 atoms, 63 k-points, 4 steps) to 65 s (18 atoms, 81 k-points, 6 steps) on 16 vCPUs, summing to 3.0 min.", "r²SCAN single point, 3 runs: from 38 s (6 atoms, 2,079 k-points) to 2.4 min (30 atoms, 77 k-points, cell with vacuum) on 4 vCPUs (Intel Xeon), summing to 4.4 min.", "r²SCAN single point, 7 runs: from 8 s (6 atoms, 13×13×13 k-mesh) to 49 s (36 atoms, 78 k-points, cell with vacuum) on 16 vCPUs (AMD EPYC), summing to 3.5 min.", "Together these used 3.6 vCPU-hours.", "These runs were for 5 cuts of its faces together."]}}